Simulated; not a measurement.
{"formula": "KCu4As2", "space_group": "R-3m", "property": "surface energy and work function", "of": {"face": "(0 1 -1 2)", "terminations": ["K, with Cu at 0.36 Å beneath it as cut", "Cu, with Cu at 0.63 Å and As at 1.28 Å beneath it as cut"]}, "method": {"name": "r²SCAN on a slab", "program": "dft", "known_error": "In our r²SCAN tests, work functions were 0.2 eV too low on average and up to 0.7 (37 faces of 16 crystals), and five elements' mean surface energies within 21% of measurement; compounds' are untested."}, "notes": ["The surface stress is rough: in our test on one face of a metal, it went from 0.8 to 1.9 N/m with the mesh and the thickness.", "The cut breaks 16.4 Cu–Cu (2.50 to 2.76 Å), 10.9 Cu–As (2.42 to 2.73 Å) and 8.2 K–As (3.36 Å) bonds per nm², for the two new faces together.", "The slab's two sides differ, so its energy and stress are their means, and any pair of numbers is in the order of the terminations.", "The slab is bare and stoichiometric. A learned potential (PET-OMat) chose its cut and starting positions, from which r²SCAN relaxed it, with its middle held. A reconstruction may have been missed, and no other thickness was tried."], "caution": "Some of these results are doubtful; see the notes after them.", "structure": {"cell": {"a": 4.086, "c": 25.89}, "sites": [["K", "3a", 0, 0, 0], ["Cu", "6c", 0, 0, 0.1455], ["Cu", "6c", 0, 0, 0.4467], ["As", "6c", 0, 0, 0.2409]], "relaxed_in": "r²SCAN", "starting_structure": "a calculated one from the Materials Project", "slab": {"atoms": 28, "thickness_A": 13.7, "surface_cell": {"a": 4.09, "b": 8.95, "gamma": 90.0}}}, "values": {"mean_surface_energy_J_per_m2": 0.83, "work_function_eV": [2.19, 4.73], "mean_tensile_surface_stress_averaged_over_directions_N_per_m": 0.2, "outer_atoms_move_out_from_slab_middle_A": [{"K": 0.0}, {"Cu": -0.34}]}, "ground_state": {"method": "r²SCAN", "program": "dft", "energy_above_hull_meV_per_atom": 0, "magnetic_order": "none"}, "notes_on_the_results": {"notes": ["Those differ slightly, which adds to the error of any difference between the runs, and can by itself fail a check.", "Another cut of this face gives 0.77 J/m²."]}, "run_times": {"this_property": ["The learned potential PET-OMat, first guess at the structure, which DFT may not use (7 atoms): 8 s on 4 vCPUs (Intel Xeon).", "The learned potential PET-OMat, screening and relaxations of candidate slabs, 3 runs (at most 112 atoms): from 57 s (1 face) to 5.5 min (14 faces) on 16 vCPUs, summing to 7.6 min.", "r²SCAN relaxation in a fixed cell, 6 runs (cell with vacuum): from 65 s (28 atoms, 54 k-points, 4 steps) to 5.0 min (56 atoms, 25 k-points, 5 steps) on 16 vCPUs, summing to 14 min.", "r²SCAN single point (28 atoms, 112 k-points, cell with vacuum): 3.0 min on 16 vCPUs (Intel Xeon).", "r²SCAN single point, 8 runs: from 77 s (14 atoms, 931 k-points) to 3.4 min (56 atoms, 49 k-points, cell with vacuum) on 16 vCPUs (Intel Xeon), summing to 17 min.", "r²SCAN single point, 2 runs (7 atoms, 1,862 k-points): 1.9 to 2.5 min each on 4 vCPUs (Intel Xeon).", "Together these used 12 vCPU-hours.", "These runs were for 6 cuts of its faces together."]}}